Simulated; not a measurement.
{"formula": "Cd2BeBr6", "space_group": "C2/c", "property": "electric field gradients and quadrupole couplings", "method": {"name": "r²SCAN+rVV10", "program": "dft", "known_error": "In our tests on 74 crystals, 83 quadrupole couplings of various elements lay typically 10% from the measured ones, and within 25% four times in five, though small ones can be far off."}, "notes": ["The gradients are for atoms at rest. Vzz is the tensor's principal value of largest size. A coupling is the size of eQVzz/h, for the isotope's tabulated quadrupole moment Q (Stone, IAEA, INDC(NDS)-0833, 2021). A site's number counts its element's sites in the structure's order.", "The remaining notes are on the crystal's structure and ground state.", "The gap of a halide in r²SCAN+rVV10 is typically 25 to 35% too narrow, by our tests."], "caution": "Some of these results are doubtful; see the notes after them.", "values": {"sites": {"Cd": {"Vzz_1e21_V_per_m2": 8.8, "asymmetry": 0.88}, "Be": {"Vzz_1e21_V_per_m2": 0.081, "asymmetry": 0.21, "isotope": "9Be", "quadrupole_coupling_size_MHz": 0.104, "highest_NQR_line_MHz": 0.052}, "Br1": {"Vzz_1e21_V_per_m2": -23.8, "asymmetry": 0.54, "Vzz_axis": "at 89° to its shortest bond (to Be)", "isotope": "79Br", "quadrupole_coupling_size_MHz": 178, "highest_NQR_line_MHz": 93.1}, "Br2": {"Vzz_1e21_V_per_m2": 19.3, "asymmetry": 0.92, "Vzz_axis": "at 33° to its shortest bond (to Be)", "isotope": "79Br", "quadrupole_coupling_size_MHz": 144, "highest_NQR_line_MHz": 81.5}, "Br3": {"Vzz_1e21_V_per_m2": -24.1, "asymmetry": 0.69, "Vzz_axis": "at 89° to its shortest bond (to Cd)", "isotope": "79Br", "quadrupole_coupling_size_MHz": 180, "highest_NQR_line_MHz": 96.9}}}, "structure": {"cell": {"a": 14.12, "b": 13.824, "c": 6.396, "beta": 121.63}, "sites": [["Cd", "8f", 0.2082, 0.0936, 0.4346], ["Be", "4e", 0, 0.3254, 0.25], ["Br", "8f", 0.1093, 0.4108, 0.5805], ["Br", "8f", 0.1074, 0.2478, 0.1531], ["Br", "8f", 0.1357, 0.0809, 0.7308]], "relaxed_in": "r²SCAN+rVV10", "starting_structure": "a calculated one from the Alexandria database"}, "ground_state": {"method": "r²SCAN+rVV10", "program": "dft", "energy_above_hull_meV_per_atom": 65, "magnetic_order": "none"}, "notes_on_the_results": {"notes": ["By Löwdin's projections, Br1's p orbital along the axis of Vzz holds 1.93 electrons, and the two across it 1.74 each on average; Br2's p orbital along the axis of Vzz holds 1.69 electrons, and the two across it 1.86 each on average; Br3's p orbital along the axis of Vzz holds 1.98 electrons, and the two across it 1.81 each on average. These counts move charge from anions to cations, so they compare only between sites with like neighbours, and to about 0.03 electron. In our tests an imbalance of under 0.2 electron followed the gradient poorly.", "Where the asymmetry is near 1, Vzz's sign and axis say little.", "The remaining notes are on the crystal's structure and ground state.", "The crystal's relaxation moved far from the starting structure."]}, "run_times": {"this_property": ["r²SCAN+rVV10 single point with electric field gradients (18 atoms, 81 k-points): 14 s on 16 vCPUs (Intel Xeon).", "r²SCAN+rVV10 single point (18 atoms, 81 k-points): 21 s on 16 vCPUs (Intel Xeon).", "Together these used 9.3 vCPU-minutes."]}}